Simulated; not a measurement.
{"material": "amorphous SiO₂/largely crystalline HfO₂ with an oxide layer of 75% Pa and 25% Ga", "family": "dipole layers between amorphous silica and largely crystalline hafnia", "design": {"dopant": "Pa", "codopant": "Ga", "share": 25}, "added_cations_1e14_per_cm2": {"Ga": 1.81, "Pa": 5.44}, "method": "Learned potentials made this structure. NEP89 quenched the two films, and PET-MAD relaxed them, and then, with every mass set to 25 u, melted the middle of the stack at 5000 K, held it at 3200 K for 4.5 ps, cooled it to 1400 K in 9 ps and then to 100 K, and relaxed it. r²SCAN at 500 eV (PAW, Γ point, dipole correction) then relaxed it for up to 12 steps, towards 0.12 eV/Å. Atoms tagged 0 stayed where the potentials put them, and those tagged 2 moved as one body. The undoped stacks' and crystalline oxides' values were calculated beforehand in the DFT code, with the same PAW files. A threshold shift is the vacuum step of a blank, which is the same stack with a layer of HfO₂, less this stack's.", "check_against_measurements": "This method missed its check: for six elements, differences between mean shifts were 0.32 V off, where 0.25 was allowed and predicting no change gives 0.44. That supports a large change's direction, and not its size. The other quantities are unchecked. No measured shift was compared for Ga. No measured shift was compared for Pa.", "limits": "There is no silicon channel, gate metal or fixed charge, and the layer was put at the interface by hand. The potentials have no explicit long-range electrostatics. PET-MAD's energies favour large dipoles more than r²SCAN's do, so it probably exaggerates differences between layers. The slab's free faces can set its gap. The melt's height is fixed by an assumed volume for each oxide, which the added thickness mostly repeats.", "note": "This is one small glass. Its step scatters from glass to glass by 0.6 to 1.2 V, depending on the layer, so only the mean of many is a prediction. A state's shares are as the DFT code divides it among the atoms, and another division would give other shares.", "zero_of_the_shifts": "The blank only adds HfO₂ to HfO₂, which should shift nothing, yet its vacuum step lies 0.26 ± 0.05 V from that of the stack with no layer, for an unknown cause. So the zero of these shifts is unsure by about that much, and those from the blank were mostly more negative than the measured ones. This layer's mean shift is negative from the blank and positive from the stack with no layer, so the calculation doesn't show which way it moves a threshold.", "threshold_shift_of_all_cells_V": {"mean": -0.136, "standard_error": 0.065, "cells": 128, "mean_from_the_stack_with_no_layer": 0.129}, "r2SCAN": {"vacuum_step_hafnia_less_silica_eV": -1.035, "slab_gap_eV": 3.271, "highest_filled_state_shares": {"O": 0.94, "Si": 0.01, "Hf": 0.04, "Pa": 0.01, "Ga": 0.0}, "lowest_empty_state_shares": {"O": 0.11, "Si": 0.0, "Hf": 0.0, "Pa": 0.89, "Ga": 0.0}, "threshold_shift_V": -0.583, "largest_force_left_eV_per_angstrom": 0.88, "dopants": {"Ga": {"effective_coordination_number": 3.93, "oxygen_bond_angstrom": 1.857, "share_of_its_oxygens_on_Si": 0.5, "share_of_its_oxygens_on_Hf": 0.38}, "Pa": {"effective_coordination_number": 5.69, "oxygen_bond_angstrom": 2.183, "share_of_its_oxygens_on_Si": 0.27, "share_of_its_oxygens_on_Hf": 0.53}}, "Si_O_Si_bridges": 42, "oxygens_on_one_Si": 12, "O_O_bonds": 0}, "structure_from_the_learned_potentials": {"cell_angstrom": [10.5, 10.5, 30.0], "elements": "O O O O O O Si Si O Si Si O Si Si O O O Si O O O O O Si O Si O O O O O O Si O O Si Si Si O Si O O O O Si O O O Si O O Si Si Si O Si O O O Si O Si O O O Si O O O Si O O O Hf O Hf O O Hf O O O O O Hf Hf O O O O O O Hf O Hf O O O O Hf O O O O O O Hf Hf Hf Hf O O Hf O O O Hf Hf O O O Hf O O O Hf Hf Hf O Hf O O O Hf Hf O O Hf O O O O O Hf O O O O O Pa O O O O O Ga Pa O Pa O Pa O O Ga O O Pa O Pa O", "tags": "01001011010111000000111110000110010111011001010100001110001000111111111121122112221212221211211211112221111212112222212221212222212112111211211111111111111111111111111111", "positions_angstrom": [[6.141, 8.973, 7.588], [8.664, 3.809, 13.681], [9.391, 1.949, 9.348], [10.166, 5.298, 6.542], [1.08, 7.66, 10.048], [6.963, 2.756, 8.701], [8.329, 3.18, 9.516], [1.612, 6.958, 13.636], [1.742, 6.793, 5.77], [4.699, 8.885, 10.764], [8.683, 5.002, 7.148], [8.711, 0.003, 11.278], [7.562, 3.148, 12.668], [2.75, 9.736, 13.228], [5.403, 3.307, 6.743], [3.148, 7.397, 7.947], [1.824, 9.548, 8.271], [3.17, 6.574, 6.542], [3.683, 3.306, 8.721], [4.172, 9.455, 9.338], [6.182, 9.482, 11.098], [5.262, 4.088, 15.59], [8.256, 7.383, 12.521], [3.02, 3.936, 10.123], [4.805, 7.28, 10.544], [0.199, 6.823, 6.293], [8.494, 9.266, 6.864], [4.538, 7.1, 5.814], [6.724, 8.22, 5.293], [4.282, 4.802, 10.862], [6.517, 9.607, 14.207], [7.877, 6.436, 6.927], [0.592, 8.653, 8.858], [2.664, 2.707, 11.09], [10.077, 9.801, 9.342], [9.818, 0.634, 10.221], [0.881, 6.187, 10.716], [7.664, 9.572, 10.443], [7.638, 0.006, 9.102], [8.295, 6.763, 11.052], [8.868, 5.542, 19.008], [3.407, 5.007, 6.794], [8.854, 4.558, 8.722], [9.748, 6.002, 10.852], [5.357, 8.448, 6.231], [4.936, 7.514, 16.113], [4.016, 9.436, 6.573], [8.297, 0.829, 15.401], [8.147, 7.855, 6.082], [7.968, 3.675, 6.463], [6.979, 1.038, 6.755], [7.304, 10.127, 7.576], [1.56, 1.873, 11.964], [5.422, 5.836, 10.175], [3.446, 9.953, 14.682], [4.506, 4.257, 7.71], [0.11, 7.644, 7.694], [5.345, 5.358, 8.623], [8.152, 8.064, 10.057], [3.329, 9.028, 8.022], [9.567, 7.525, 5.314], [6.842, 2.643, 7.091], [8.058, 3.296, 11.103], [0.968, 2.357, 15.692], [3.753, 9.265, 12.016], [5.361, 2.537, 16.117], [1.735, 4.971, 9.94], [1.587, 8.592, 13.402], [6.971, 5.822, 10.674], [7.083, 0.682, 14.334], [1.616, 6.224, 12.152], [0.688, 1.001, 10.933], [10.344, 3.692, 24.705], [3.447, 9.491, 19.394], [10.292, 5.429, 21.107], [10.342, 10.382, 23.18], [5.093, 9.264, 22.892], [6.87, 5.39, 20.912], [5.058, 6.866, 20.592], [5.092, 6.542, 22.693], [5.093, 4.012, 22.883], [6.841, 3.693, 24.702], [3.281, 0.208, 21.076], [8.592, 9.267, 22.887], [4.993, 9.408, 15.932], [6.842, 5.131, 23.173], [10.345, 6.498, 24.645], [10.34, 1.249, 24.657], [5.109, 0.313, 19.288], [1.592, 9.262, 22.888], [10.289, 7.945, 20.547], [10.357, 2.72, 20.934], [1.592, 7.79, 24.277], [3.373, 7.997, 20.899], [4.97, 1.717, 20.642], [8.594, 4.017, 22.891], [10.42, 7.777, 17.209], [4.967, 5.646, 18.952], [7.404, 1.54, 13.019], [4.861, 5.714, 16.869], [5.1, 1.291, 22.696], [8.593, 6.545, 22.69], [3.34, 8.938, 24.707], [3.52, 9.823, 17.269], [3.346, 5.453, 20.983], [5.669, 6.621, 13.474], [3.159, 4.272, 19.218], [1.593, 2.543, 24.282], [8.56, 6.859, 20.581], [5.092, 7.791, 24.28], [8.44, 0.334, 18.744], [1.446, 5.524, 19.179], [10.345, 5.129, 23.174], [3.343, 6.496, 24.649], [1.597, 6.539, 22.691], [10.341, 8.94, 24.704], [3.342, 10.376, 23.179], [6.74, 9.43, 19.331], [6.842, 6.499, 24.648], [6.843, 8.94, 24.706], [8.594, 1.297, 22.696], [1.571, 1.583, 20.578], [1.594, 4.01, 22.887], [3.216, 4.804, 17.287], [3.344, 3.69, 24.704], [3.344, 5.128, 23.174], [8.592, 7.795, 24.275], [5.094, 2.545, 24.278], [3.345, 1.248, 24.648], [8.654, 1.486, 20.556], [1.589, 1.29, 22.699], [1.84, 0.377, 18.943], [0.37, 6.245, 14.405], [6.843, 10.382, 23.181], [10.409, 4.158, 19.492], [10.324, 0.172, 20.822], [8.767, 2.942, 18.987], [8.593, 2.544, 24.282], [7.066, 0.09, 21.02], [6.891, 5.366, 17.272], [6.847, 1.25, 24.656], [8.313, 8.115, 18.781], [6.515, 9.889, 17.2], [1.61, 6.897, 20.603], [6.868, 2.625, 20.726], [0.35, 10.384, 16.881], [1.499, 2.965, 18.922], [6.832, 7.937, 20.844], [2.211, 0.742, 12.925], [4.389, 5.01, 13.472], [5.083, 8.265, 19.042], [1.798, 8.275, 19.015], [5.714, 1.331, 15.05], [9.834, 4.625, 16.393], [3.02, 6.548, 14.296], [7.677, 0.854, 17.098], [0.147, 4.015, 14.521], [0.621, 2.917, 12.754], [6.886, 4.069, 19.057], [4.947, 3.137, 19.098], [8.836, 6.508, 16.863], [6.098, 3.787, 12.842], [6.63, 2.436, 17.19], [7.059, 7.779, 13.788], [2.915, 3.836, 13.848], [7.872, 7.403, 15.372], [10.432, 9.295, 18.7], [3.222, 2.751, 20.812], [2.116, 0.92, 16.6], [3.906, 2.062, 16.668]]}, "structure_after_r2SCAN": {"cell_angstrom": [10.5, 10.5, 30.0], "elements": "O O O O O O Si Si O Si Si O Si Si O O O Si O O O O O Si O Si O O O O O O Si O O Si Si Si O Si O O O O Si O O O Si O O Si Si Si O Si O O O Si O Si O O O Si O O O Si O O O Hf O Hf O O Hf O O O O O Hf Hf O O O O O O Hf O Hf O O O O Hf O O O O O O Hf Hf Hf Hf O O Hf O O O Hf Hf O O O Hf O O O Hf Hf Hf O Hf O O O Hf Hf O O Hf O O O O O Hf O O O O O Pa O O O O O Ga Pa O Pa O Pa O O Ga O O Pa O Pa O", "tags": "01001011010111000000111110000110010111011001010100001110001000111111111121122112221212221211211211112221111212112222212221212222212112111211211111111111111111111111111111", "positions_angstrom": [[6.141, 8.973, 7.588], [8.939, 3.941, 13.624], [9.391, 1.949, 9.348], [10.166, 5.298, 6.542], [1.088, 7.664, 10.058], [6.963, 2.756, 8.701], [8.342, 3.187, 9.505], [1.743, 7.083, 13.675], [1.742, 6.793, 5.77], [4.738, 8.895, 10.748], [8.683, 5.002, 7.148], [8.748, 0.016, 11.28], [7.785, 3.264, 12.677], [2.933, 9.781, 13.266], [5.403, 3.307, 6.743], [3.148, 7.397, 7.947], [1.824, 9.548, 8.271], [3.17, 6.574, 6.542], [3.683, 3.306, 8.721], [4.172, 9.455, 9.338], [6.198, 9.52, 11.087], [5.662, 4.137, 15.48], [8.199, 7.326, 12.552], [3.057, 3.954, 10.141], [4.848, 7.281, 10.564], [0.199, 6.823, 6.293], [8.494, 9.266, 6.864], [4.538, 7.1, 5.814], [6.724, 8.22, 5.293], [4.321, 4.807, 10.894], [6.828, 9.687, 14.162], [7.877, 6.436, 6.927], [0.592, 8.653, 8.858], [2.759, 2.685, 11.068], [10.077, 9.801, 9.342], [9.849, 0.638, 10.212], [0.833, 6.215, 10.751], [7.683, 9.596, 10.452], [7.638, 0.006, 9.102], [8.272, 6.769, 11.063], [9.446, 5.772, 18.846], [3.407, 5.007, 6.794], [8.854, 4.558, 8.722], [9.706, 6.015, 10.789], [5.357, 8.448, 6.231], [5.383, 7.88, 16.161], [4.016, 9.436, 6.573], [8.684, 0.893, 15.291], [8.147, 7.855, 6.082], [7.968, 3.675, 6.463], [6.979, 1.038, 6.755], [7.304, 10.127, 7.576], [1.664, 1.801, 11.886], [5.434, 5.838, 10.164], [3.787, 10.037, 14.603], [4.506, 4.257, 7.71], [0.11, 7.644, 7.694], [5.345, 5.358, 8.623], [8.148, 8.078, 10.087], [3.329, 9.028, 8.022], [9.567, 7.525, 5.314], [6.842, 2.643, 7.091], [8.168, 3.376, 11.088], [1.344, 2.447, 15.504], [3.8, 9.222, 12.001], [5.806, 2.658, 16.124], [1.766, 4.999, 10.058], [1.71, 8.706, 13.501], [6.968, 5.814, 10.676], [7.419, 0.734, 14.301], [1.334, 6.272, 12.285], [0.772, 0.957, 10.857], [10.909, 3.924, 24.613], [3.968, 9.681, 19.374], [10.852, 5.614, 20.983], [10.907, 10.614, 23.088], [5.658, 9.496, 22.8], [7.466, 5.613, 20.808], [5.64, 7.069, 20.486], [5.657, 6.774, 22.601], [5.658, 4.244, 22.791], [7.406, 3.925, 24.611], [3.828, 0.45, 21.015], [9.157, 9.499, 22.795], [5.309, 9.76, 15.961], [7.407, 5.363, 23.081], [10.91, 6.73, 24.553], [10.905, 1.481, 24.565], [5.628, 0.54, 19.245], [2.157, 9.494, 22.796], [10.862, 8.126, 20.551], [10.948, 2.955, 20.782], [2.157, 8.022, 24.185], [3.941, 8.191, 20.858], [5.545, 1.973, 20.548], [9.158, 4.249, 22.799], [10.969, 8.001, 17.222], [5.712, 5.884, 18.785], [7.629, 1.662, 13.014], [5.617, 6.02, 16.636], [5.665, 1.523, 22.604], [9.158, 6.777, 22.598], [3.904, 9.17, 24.615], [3.873, 10.131, 17.289], [3.953, 5.661, 20.816], [5.989, 6.427, 14.167], [3.788, 4.524, 19.01], [2.158, 2.775, 24.19], [9.114, 7.062, 20.481], [5.657, 8.023, 24.188], [8.925, 0.583, 18.689], [2.032, 5.684, 19.06], [10.91, 5.361, 23.082], [3.908, 6.728, 24.557], [2.162, 6.771, 22.599], [10.906, 9.172, 24.612], [3.907, 10.608, 23.087], [7.272, 9.656, 19.277], [7.407, 6.731, 24.556], [7.408, 9.172, 24.614], [9.159, 1.529, 22.604], [2.139, 1.823, 20.538], [2.159, 4.242, 22.795], [3.924, 5.204, 17.139], [3.909, 3.922, 24.612], [3.908, 5.36, 23.082], [9.157, 8.027, 24.183], [5.659, 2.777, 24.186], [3.91, 1.48, 24.556], [9.176, 1.74, 20.474], [2.154, 1.522, 22.607], [2.282, 0.536, 18.995], [0.663, 6.425, 14.726], [7.408, 10.614, 23.089], [10.969, 4.373, 19.335], [10.825, 0.39, 20.78], [9.316, 3.164, 18.888], [9.158, 2.776, 24.19], [7.599, 0.343, 20.948], [7.581, 5.53, 17.039], [7.412, 1.482, 24.564], [8.927, 8.408, 18.816], [6.954, 10.117, 17.176], [2.189, 7.075, 20.51], [7.429, 2.884, 20.592], [0.727, 10.735, 17.033], [2.089, 3.119, 18.646], [7.379, 8.159, 20.774], [2.371, 0.747, 12.861], [4.584, 4.987, 13.528], [5.608, 8.5, 18.991], [2.317, 8.476, 19.014], [6.067, 1.366, 15.103], [10.38, 4.571, 16.356], [3.302, 6.693, 13.941], [8.169, 1.015, 17.026], [0.549, 4.003, 14.386], [0.698, 2.82, 12.667], [7.479, 4.34, 18.9], [5.546, 3.384, 19.004], [9.671, 6.594, 16.542], [6.287, 3.881, 12.823], [7.141, 2.619, 17.097], [7.255, 7.799, 14.008], [2.846, 4.057, 13.895], [8.409, 7.704, 15.432], [10.907, 9.494, 18.775], [3.758, 2.999, 20.644], [2.445, 1.336, 16.884], [4.36, 2.266, 16.743]]}, "run_times": ["melt and quench of 2 cells with the learned potential PET-MAD, 64 runs (170 atoms): 2,707 to 6,638 s each on 4 vCPUs (AMD EPYC, Intel Xeon).", "r²SCAN relaxation, 128 runs (170 atoms): 291 to 1,567 s each on 16 vCPUs (AMD EPYC, Intel Xeon).", "HSE06 single point, 4 runs (170 atoms): 476 to 1,054 s each on 16 vCPUs (AMD EPYC, Intel Xeon)."]}